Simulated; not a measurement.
{"formula": "Zr6CoZn", "space_group": "I4/mmm", "property": "electric field gradients and quadrupole couplings", "method": {"name": "r²SCAN", "program": "dft", "known_error": "In our tests on 74 crystals, none a known magnet or with a U, 83 quadrupole couplings lay typically 10% from the measured ones, but small ones can be far off, and in four salts with nearly degenerate d orbitals Fe's Mössbauer splittings were mostly 1.6 to 3 times too large."}, "notes": ["The gradients are for atoms at rest. Vzz is the tensor's principal value of largest size. A coupling is the size of eQVzz/h, for the isotope's tabulated quadrupole moment Q (Stone, IAEA, INDC(NDS)-0833, 2021). A site's number counts its element's sites in the structure's order.", "The gradients are those of the magnetic state, whose order, uneven filling of the orbitals or slight distortion can give a site a gradient or an asymmetry that the structure's symmetry forbids. Where it makes a site's atoms differ, the largest is given. An NQR line leaves out the hyperfine field of that order, which would split it.", "The remaining notes are on the crystal's structure and ground state.", "r²SCAN puts the magnetic metals Cr, Fe and Co too low in energy beside many of their compounds, so one that has been made can seem unstable, most of all where that element is among its competing phases.", "r²SCAN can give a metal moments that are too large, or that the real one lacks, and can choose the wrong order."], "caution": "Some of these results are doubtful; see the notes after them.", "structure": {"cell": {"a": 4.581, "c": 15.573}, "sites": [["Zr", "4e", 0, 0, 0.25], ["Zr", "8g", 0, 0.5, 0.1086], ["Co", "2a", 0, 0, 0], ["Zn", "2b", 0, 0, 0.5]], "relaxed_in": "r²SCAN", "starting_structure": "a calculated one from the Alexandria database"}, "values": {"sites": {"Zr1": {"Vzz_1e21_V_per_m2": -1.26, "asymmetry": 0.0, "isotope": "91Zr", "quadrupole_coupling_size_MHz": 5.35, "highest_NQR_line_MHz": 1.6}, "Zr2": {"Vzz_1e21_V_per_m2": -1.21, "asymmetry": 0.63, "isotope": "91Zr", "quadrupole_coupling_size_MHz": 5.17, "highest_NQR_line_MHz": 1.45}, "Co": {"Vzz_1e21_V_per_m2": -1.98, "asymmetry": 0.0, "Vzz_axis": "along c", "isotope": "59Co", "quadrupole_coupling_size_MHz": 20.1, "highest_NQR_line_MHz": 4.32}, "Zn": {"Vzz_1e21_V_per_m2": -1.62, "asymmetry": 0.0, "isotope": "67Zn", "quadrupole_coupling_size_MHz": 4.78, "highest_NQR_line_MHz": 1.43}}}, "ground_state": {"method": "r²SCAN", "program": "dft", "energy_above_hull_meV_per_atom": 43, "magnetic_order": "ferromagnetic", "kind_of_order_is_decided_in_this_method": false}, "notes_on_the_results": {"notes": ["By Löwdin's projections, Co's d orbitals hold 7.75 electrons, and dxy + dx²−y² − (dxz + dyz)/2 − dz² is −0.03, with z along the axis of Vzz. These counts move charge from anions to cations, so they compare only between sites with like neighbours, and to about 0.03 electron. A positive imbalance makes Vzz more positive, but uneven p orbitals, which aren't counted, often outweigh it.", "At Zr1, Zr2 and Zn, a coarser mesh of k-points may change the gradient by up to a quarter, or by 0.04 × 10²¹ V/m² where it is small.", "The remaining notes are on the crystal's structure and ground state.", "The magnetic order is undecided, since the lowest states are too close to rank with confidence."]}, "run_times": {"this_property": ["r²SCAN single point with electric field gradients, 2 runs (8 atoms, spin-polarised): 23 s (1,125 k-points) and 47 s (2,700 k-points) on 16 vCPUs (AMD EPYC).", "r²SCAN single point (8 atoms, 576 k-points, spin-polarised): 63 s on 4 vCPUs (AMD EPYC).", "Together these used 23 vCPU-minutes."]}}